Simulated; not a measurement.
{"formula": "Li2Mg2(SO4)3", "space_group": "Pbcn", "property": "point defect", "of": {"defect": "interstitial Li"}, "method": {"name": "r²SCAN supercell at one k-point, searched from several starting structures in PBEsol, corrected for its size, and set against HSE06's band edges", "program": "VASP 6.6.1, with our DFT code for the band edges and the permittivity, and pydefect 0.10.1 for the correction"}, "notes": ["Charges from +1 to −1 were calculated, in a supercell of 76 atoms whose images lie 8.6 Å apart. There, at one mean-value k-point, away from Γ, VASP relaxed seven defect structures with PBEsol, and then, with r²SCAN, the best at each charge that the defect held. A relaxation stops, often at its first step in the second functional, once it is predicted to gain under 4 meV more in the first or 8 meV in the second, and that gain is counted. One that runs out of steps may have up to 50 meV left. The size correction (after Kumagai and Oba) uses a static permittivity of 5.2 to 5.5 by axis.", "Only its likeliest places were calculated, so a lower one may have been missed. Only the nearest neighbours are listed, so longer bonds may be left out. HSE06 often makes so wide a gap too narrow, by a few tenths of an eV or, in the widest, by over 2 eV, so levels may lie further from one edge or both than is given, and one just inside the true gap may be missed. The edges' error also passes into the formation energies of charged states, and of those with a shallow or localised carrier.", "The remaining notes are on the crystal's structure and ground state.", "The gap in r²SCAN is typically 20 to 30% too narrow, by our tests."], "caution": "Some of these results are doubtful; see the notes after them.", "structure": {"cell": {"a": 12.143, "b": 8.56, "c": 8.707}, "sites": [["Li", "8d", 0.1808, 0.2146, 0.2233], ["Mg", "8d", 0.1106, 0.2542, 0.5417], ["S", "4c", 0, 0.4528, 0.25], ["S", "8d", 0.1484, 0.1049, 0.8953], ["O", "8d", 0.0353, 0.1483, 0.9305], ["O", "8d", 0.0629, 0.4535, 0.6412], ["O", "8d", 0.0786, 0.3491, 0.332], ["O", "8d", 0.16, 0.0672, 0.3925], ["O", "8d", 0.1819, 0.1671, 0.7432], ["O", "8d", 0.2226, 0.1697, 0.015]], "relaxed_in": "r²SCAN", "starting_structure": "a measured one from the Crystallography Open Database"}, "values": {"host_band_gap_eV": 7.77, "stable_charges": [1], "further_charges_may_be_stable": true, "transition_levels": [], "formation_energy_with_fermi_level_at_valence_band_top_eV": {"+1": -2.71}, "formation_energy_with_fermi_level_in_mid_gap_eV": 1.18, "growth_for_these_energies": {"favours_the_defect": "most", "chemical_potentials_from_elements_at_0_K_eV": {"Li": -2.59}, "in_equilibrium_with": ["elemental S", "solid Li₂SO₄ from the Materials Project", "solid MgO from the Materials Project"]}, "opposite_growth": {"chemical_potentials_from_elements_at_0_K_eV": {"Li": -4.05}, "in_equilibrium_with": ["O₂ gas at 1000 K and 1 bar", "solid MgSO₄ from the Materials Project", "solid MgS₂O₇ from the Materials Project"], "adds_to_formation_energy_eV": 1.46}}, "ground_state": {"method": "r²SCAN", "program": "our DFT code", "energy_above_hull_meV_per_atom": 0, "magnetic_order": "none"}, "notes_on_the_results": {"notes": ["Aligned by the mean electrostatic potential, HSE06's valence-band top lies 0.87 eV below r²SCAN's, and its conduction-band bottom 0.40 eV above r²SCAN's, whose gap is 6.50 eV with the supercell's settings. Unless it is said below, a deep level stays put while those edges move, so its depth changes by that edge's shift.", "At a charge of +1, it has 5 O at 1.93 to 2.16 Å. At a charge of −1, it has 3 O at 1.78 to 2.13 Å, and one O atom has moved 1.2 Å towards it.", "From its element at 0 K, whatever else that would form, it costs 2.59 eV less.", "At a charge of −1 the defect has more electrons than its kind usually holds. The extra electrons may be trapped on the host's atoms beside it, and no run shows whether they would be lower if trapped far away.", "A charge more negative than 0 would be unusual for this defect, and isn't counted. Whether a charge more negative than +1 is stable isn't known, since that turns on an energy that this method can't give.", "These numbers aren't settled, and are only for information. With the Fermi level at the valence-band top, the formation energy came out at 3.45 eV at a charge of 0 and 8.51 eV at −1. Counted from the valence-band top, the runs put the level (+1/−1) at 5.61 eV.", "O₂ is taken as no richer than at 1000 K and 1 bar, and all else is at 0 K. With the Fermi level less than 2.71 eV above the valence-band top its energy is below zero, so it would form until it had pushed the Fermi level back."], "on_the_method": {"known_error": "This sort of defect wasn't checked systematically, but donors' levels deeper than 0.1 eV were 0.4 eV from measured ones on average, and anion vacancies' 0.6 eV; formation energies were 0.5 eV off for Schottky and Frenkel pairs, nearly all in halides, and a like calculation of neutral oxygen vacancies was 0.8 eV off."}}, "run_times": {"this_property": ["Our DFT code, r²SCAN single point (76 atoms, 18 k-points): 9 s on 16 vCPUs (AMD EPYC).", "Our DFT code, HSE06 single point (76 atoms, 8 k-points): 5.8 min on 32 vCPUs (Intel Xeon).", "Our DFT code, r²SCAN single point with band energies (76 atoms, 24 k-points, bands at 4 k-points): 12 s on 16 vCPUs (AMD EPYC).", "Our DFT code, r²SCAN DFPT Γ-point phonons, permittivity and Born charges with their ground state (76 atoms, 18 k-points, further k-points of its own for the field's response): 9.7 min on 16 vCPUs (Intel Xeon).", "pydefect, finite-size charge corrections, 7 runs: 2 to 3 s each on 4 vCPUs (AMD EPYC), summing to 19 s.", "Its runs, timed or not, include those on the perfect crystal, and any on an element, but not those behind its hull of competing phases."]}}